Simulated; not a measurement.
{"formula": "LiPaPN", "space_group": "P4/nmm", "property": "electric field gradients and quadrupole couplings", "method": {"name": "r²SCAN", "program": "dft", "known_error": "In our tests on 74 crystals, 83 quadrupole couplings of various elements lay typically 10% from the measured ones, and within 25% four times in five, though small ones can be far off."}, "notes": ["The gradients are for atoms at rest. Vzz is the tensor's principal value of largest size. A coupling is the size of eQVzz/h, for the isotope's tabulated quadrupole moment Q (Stone, IAEA, INDC(NDS)-0833, 2021).", "Spin–orbit coupling is left out, which can move the gradients at and beside Pa. In our tests it moved some heavy elements' by next to nothing, and Bi's in Bi₂Se₃ by over half.", "The remaining notes are on the crystal's structure and ground state.", "Few compounds of Pa have been made, so a missing competing phase is likelier than usual.", "The ground state's two gaps alone don't show whether spin–orbit coupling has inverted the bands."], "caution": "The crystal's structure or ground state is in some doubt; see the notes after the results.", "values": {"sites": {"Li": {"Vzz_1e21_V_per_m2": -0.06, "asymmetry": 0.0, "isotope": "7Li", "quadrupole_coupling_size_MHz": 0.058, "highest_NQR_line_MHz": 0.029}, "Pa": {"Vzz_1e21_V_per_m2": null}, "P": {"Vzz_1e21_V_per_m2": 0.069, "asymmetry": 0.0}, "N": {"Vzz_1e21_V_per_m2": 0.24, "asymmetry": 0.0, "Vzz_axis": "along c", "isotope": "14N", "quadrupole_coupling_size_MHz": 0.118, "highest_NQR_line_MHz": 0.088}}}, "structure": {"origin_choice": 2, "cell": {"a": 3.821, "c": 8.618}, "sites": [["Li", "2a", 0.75, 0.25, 0], ["Pa", "2c", 0.25, 0.25, 0.3572], ["P", "2c", 0.25, 0.25, 0.811], ["N", "2b", 0.75, 0.25, 0.5]], "relaxed_in": "r²SCAN", "starting_structure": "a calculated one from the Alexandria database"}, "ground_state": {"method": "r²SCAN", "program": "dft", "energy_above_hull_meV_per_atom": 0, "magnetic_order": "none"}, "notes_on_the_results": {"notes": ["In 10²¹ V/m², Vzz comes out as +33.8 (asymmetry 0.00) at Pa. That isn't given as a value, since the f shell may be partly filled, and this calculation can't be relied on for which of its orbitals are filled.", "By Löwdin's projections, N's p orbital along the axis of Vzz holds 1.31 electrons, and the two across it 1.30 each on average. These counts move charge from anions to cations, so they compare only between sites with like neighbours, and to about 0.03 electron. In our tests an imbalance of under 0.2 electron followed the gradient poorly.", "The remaining notes are on the crystal's structure and ground state.", "In r²SCAN, a gap as narrow as this crystal's is often half the real one, or less."]}, "run_times": {"this_property": ["r²SCAN single point with electric field gradients (8 atoms, 294 k-points): 27 s on 4 vCPUs (Intel Xeon).", "r²SCAN single point (8 atoms, 294 k-points): 14 s on 4 vCPUs (Intel Xeon).", "Together these used 2.7 vCPU-minutes."]}}